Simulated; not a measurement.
{"formula": "CaRh6As4", "space_group": "P-6m2", "property": "shifts of the vibrations at Γ with pressure", "method": {"name": "harmonic modes at Γ, from force constants by perturbation theory in r²SCAN, in cells with 2% less and more volume, with the shape and atoms relaxed", "program": "The DFT code, with our own scripts for the modes and their slopes", "known_error": "In our only test on a metal, Sb, the slope was nearly twice the measured one, while in 14 insulators without moments, half of 62 measured slopes, all under 10 cm⁻¹ per GPa, were met within 0.4."}, "notes": ["A Grüneisen parameter is −d ln ν/d ln V, and a slope is that times the frequency over the bulk modulus, both at zero pressure and 0 K.", "Under 50 cm⁻¹ neither a Grüneisen parameter nor a slope counts as a value, since a small error in the forces can change them much.", "In our tests, two codes' Grüneisen parameters differed by up to 0.15 for lines above 170 cm⁻¹, and mostly by up to 0.4 for those from 90 to 150, and none under 90 was compared. For a line near 90 cm⁻¹ that pressure softens fast, they were −5.9 and −4.4.", "In our tests on 20 non-magnetic metals in r²SCAN, 1.5 times the k-points along each axis changed the highest line's Grüneisen parameter by 3% or less in 18, and by 10 and 14% in the other two.", "The k-points can move a metal's low modes far: in our tests a denser mesh raised one by half in one metal, and made a large imaginary one real in another."], "caution": "Some of these results are doubtful; see the notes after them.", "structure": {"cell": {"a": 7.229, "c": 3.772}, "sites": [["Ca", "1a", 0, 0, 0], ["Rh", "3j", 0.5347, 0.4653, 0], ["Rh", "3k", 0.1999, 0.8001, 0.5], ["As", "1c", "1/3", "2/3", 0], ["As", "3k", 0.8118, 0.1882, 0.5]], "relaxed_in": "r²SCAN", "starting_structure": "a measured one from the Crystallography Open Database"}, "values": {"highest_mode_slope_cm-1_per_GPa": 3.0, "highest_mode_gruneisen_parameter": 2.11, "least_gruneisen_parameter_of_modes_from_50_cm-1": 1.4, "modes": [{"frequency_cm-1": 47, "symmetry": "A2′", "allowed_in": "neither Raman nor infrared", "gruneisen_parameter": null, "slope_cm-1_per_GPa": null, "kinetic_energy_and_motion": "Rh 95%"}, {"frequency_cm-1": 91, "symmetry": "E″", "allowed_in": "Raman", "gruneisen_parameter": 4.4, "slope_cm-1_per_GPa": 2.2, "kinetic_energy_and_motion": "Rh 89%"}, {"frequency_cm-1": 119, "symmetry": "E′", "allowed_in": "Raman and infrared", "gruneisen_parameter": 2.1, "slope_cm-1_per_GPa": 1.3, "kinetic_energy_and_motion": "Rh 84%"}, {"frequency_cm-1": 128, "symmetry": "A2′", "allowed_in": "neither Raman nor infrared", "gruneisen_parameter": 1.5, "slope_cm-1_per_GPa": 1.1, "kinetic_energy_and_motion": "Rh 59%, As 41%"}, {"frequency_cm-1": 130, "symmetry": "E′", "allowed_in": "Raman and infrared", "gruneisen_parameter": 1.7, "slope_cm-1_per_GPa": 1.2, "kinetic_energy_and_motion": "As 48%, Ca 31%, Rh 21%"}, {"frequency_cm-1": 137, "symmetry": "A2″", "allowed_in": "infrared", "gruneisen_parameter": 1.4, "slope_cm-1_per_GPa": 1.0, "kinetic_energy_and_motion": "Rh 55%, As 42%"}, {"frequency_cm-1": 143, "symmetry": "E″", "allowed_in": "Raman", "gruneisen_parameter": 2.5, "slope_cm-1_per_GPa": 1.9, "kinetic_energy_and_motion": "Rh 97%"}, {"frequency_cm-1": 160, "symmetry": "E′", "allowed_in": "Raman and infrared", "gruneisen_parameter": 2.4, "slope_cm-1_per_GPa": 2.1, "kinetic_energy_and_motion": "Rh 94%"}, {"frequency_cm-1": 178, "symmetry": "E″", "allowed_in": "Raman", "gruneisen_parameter": 2.5, "slope_cm-1_per_GPa": 2.4, "kinetic_energy_and_motion": "As 87%; stretches Rh–As"}, {"frequency_cm-1": 181, "symmetry": "E′", "allowed_in": "Raman and infrared", "gruneisen_parameter": 2.08, "slope_cm-1_per_GPa": 2.0, "kinetic_energy_and_motion": "Rh 47%, Ca 37%, As 17%"}, {"frequency_cm-1": 182, "symmetry": "A2″", "allowed_in": "infrared", "gruneisen_parameter": 2.43, "slope_cm-1_per_GPa": 2.4, "kinetic_energy_and_motion": "Ca 57%, Rh 33%"}, {"frequency_cm-1": 189, "symmetry": "A1′", "allowed_in": "Raman", "gruneisen_parameter": 2.12, "slope_cm-1_per_GPa": 2.2, "kinetic_energy_and_motion": "Rh 98%"}, {"frequency_cm-1": 206, "symmetry": "A1′", "allowed_in": "Raman", "gruneisen_parameter": 2.12, "slope_cm-1_per_GPa": 2.4, "kinetic_energy_and_motion": "Rh 99%"}, {"frequency_cm-1": 214, "symmetry": "E′", "allowed_in": "Raman and infrared", "gruneisen_parameter": 2.49, "slope_cm-1_per_GPa": 2.9, "kinetic_energy_and_motion": "As 66%, Rh 30%; stretches Rh–As"}, {"frequency_cm-1": 227, "symmetry": "A1′", "allowed_in": "Raman", "gruneisen_parameter": 1.51, "slope_cm-1_per_GPa": 1.8, "kinetic_energy_and_motion": "As 97%"}, {"frequency_cm-1": 229, "symmetry": "E′", "allowed_in": "Raman and infrared", "gruneisen_parameter": 2.25, "slope_cm-1_per_GPa": 2.8, "kinetic_energy_and_motion": "Rh 51%, As 30%, Ca 19%"}, {"frequency_cm-1": 236, "symmetry": "A2″", "allowed_in": "infrared", "gruneisen_parameter": 2.03, "slope_cm-1_per_GPa": 2.6, "kinetic_energy_and_motion": "As 54%, Ca 32%; stretches Rh–As"}, {"frequency_cm-1": 237, "symmetry": "A2″", "allowed_in": "infrared", "gruneisen_parameter": 2.47, "slope_cm-1_per_GPa": 3.2, "kinetic_energy_and_motion": "As 63%, Rh 33%; stretches Rh–As"}, {"frequency_cm-1": 252, "symmetry": "A2′", "allowed_in": "neither Raman nor infrared", "gruneisen_parameter": 2.72, "slope_cm-1_per_GPa": 3.7, "kinetic_energy_and_motion": "As 55%, Rh 45%; stretches Rh–As"}, {"frequency_cm-1": 266, "symmetry": "E′", "allowed_in": "Raman and infrared", "gruneisen_parameter": 2.11, "slope_cm-1_per_GPa": 3.0, "kinetic_energy_and_motion": "As 89%; stretches Rh–As"}], "bulk_modulus_GPa": 185, "percent_change_of_axes_for_1_percent_of_volume": {"a": 0.31, "c": 0.38}}, "ground_state": {"method": "r²SCAN", "program": "dft", "energy_above_hull_meV_per_atom": 0, "magnetic_order": "none"}, "notes_on_the_results": {"notes": ["If it's really a metal, free electrons largely hide the infrared lines.", "A separate calculation of its harmonic spectrum, by frozen waves, found no imaginary mode at its own wavevectors."]}, "run_times": {"this_property": ["r²SCAN relaxation in a fixed cell, 7 runs (11 atoms, 637 k-points): from 12 s (2 steps) to 22 s (4 steps) on 16 vCPUs (AMD EPYC), summing to 1.8 min.", "r²SCAN DFPT Γ-point phonons with their ground state, 3 runs (11 atoms, 637 k-points): 28 to 31 min each on 16 vCPUs (AMD EPYC), summing to 90 min.", "Together these used 24 vCPU-hours."]}}